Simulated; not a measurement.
{"series": "Wet etching by H₂SO₅, as an oxidant, with 3 further water molecules: Si–H, with F or SiH₃ on the centre", "what_changes": "the number of SiH₃ groups on the centre", "about": "These values are gathered from the members' own records, and the series may have further members that aren't given here. A pair of members is compared in the methods that have both. The methods disagree on it if two put it in opposite orders, each by more than any stated margin, and it's otherwise too close to tell if one is within that margin. Signs are counted likewise. A percentage is null where the mean size is within the margin. Agreement between methods doesn't show that they're right.", "quantities": [{"quantity": "the free-energy barrier at 25 °C, in kJ/mol, as the largest rise from the separate reactants, their complex or an intermediate", "methods_and_checks": ["Each cluster is a free molecule, whose name gives the bond that breaks after a dash, or as atoms 1 and 2 of its SMILES, and one step's rate isn't a film's etch rate. The functionals' values are def2-TZVPD single points by PySCF 2.15.1, in SMD water unless another continuum is named, on B3LYP-D4's structures, which a learned potential proposed, and with B3LYP-D4's vibrations. Any CCSD(T) is Psi4 1.11's DLPNO, with MP2's correction to the basis limit and ωB97M-V's solvation. The separate reactants are the cluster alone, and the etchant with its waters, each at 1 mol/L but for water, which is pure. Every method's barrier is along the path whose top is the lowest found by ωB97M-V, though it may start from a minimum beside that path, and every method's highest free energy is on that same path, which needn't be the lowest by the other methods. These calculations missed their check against measurements. ωB97M-V's barriers are 13 kJ/mol (17%) off on average for molecules in water, and order 49 of 53 clearly different pairs rightly, but its differences are about as far off as the measured ones are large. Against films' etch rates it's 27 kJ/mol (30%) off for Si, Ge and their compounds, and 44 (54%) too low for metals' oxides. It orders only 24 of 35 clear pairs of films rightly, and wrongly makes nitride faster than silica in dilute HF, and Ge slower than Si in H₂O₂.", "In our oxidations by peroxides, ωB97M-V is on average 14 kJ/mol (about 12% of the barrier) above CCSD(T) at 100 highest saddles whose O–O is over 1.7 Å, by up to 49, but on average level with it at 292 shorter ones. So a barrier with a long O–O is probably too high, and its choice between two mechanisms with unlike O–O lengths is unreliable.", "The products' complex is the lowest oxidised form that was found, which may lie further steps beyond the last saddle.", "The etchant's parts start together, and the cost of bringing them together from a dilute bath is left out."], "members": [{"member": "SiF₃–H", "note": "Oxidation in several steps. Its zero leaves out the coming together of HSO₅⁻ and H₃O⁺ from a dilute bath, whose free energy is +20 kJ/mol by ωB97M-V at 1 mol/L, from three waters round each.", "ωB97M-V": 103.5, "PBE0-D3(BJ)": 83.3, "r²SCAN-D4": 50.1, "LC-ωPBE-D3(BJ)": 117.3, "ωB97M-V in C-PCM": 117.2}, {"member": "Si(SiH₃)F₂–H", "note": "Oxidation in several steps. Its zero leaves out the coming together of HSO₅⁻ and H₃O⁺ from a dilute bath, whose free energy is +20 kJ/mol by ωB97M-V at 1 mol/L, from three waters round each.", "ωB97M-V": 97.1, "PBE0-D3(BJ)": 80.9, "r²SCAN-D4": 53.8, "LC-ωPBE-D3(BJ)": 110.7, "ωB97M-V in C-PCM": 112.2}, {"member": "Si(SiH₃)₃–H", "note": "Oxidation in one step. Its zero leaves out the coming together of HSO₅⁻ and H₃O⁺ from a dilute bath, whose free energy is +20 kJ/mol by ωB97M-V at 1 mol/L, from three waters round each. Its record lists a doubt.", "ωB97M-V": 139.4, "PBE0-D3(BJ)": 108.4, "r²SCAN-D4": 75.8, "LC-ωPBE-D3(BJ)": 157.3, "ωB97M-V in C-PCM": 148.9}], "agreement": {"margin": 4.0, "all methods": {"on_each_member's_sign": {"agree": 3, "disagree": 0}, "on_each_pair's_order": {"agree": 2, "disagree": 0, "too_close_to_tell": 1}}, "PBE0-D3(BJ) against ωB97M-V": {"on_each_member's_sign": {"agree": 3, "disagree": 0}, "on_each_pair's_order": {"agree": 2, "disagree": 0, "too_close_to_tell": 1}, "mean_difference": -22.5, "mean_absolute_difference_as_percent_of_the_mean_size": 19.8, "mean_absolute_difference_in_changes_between_members_as_percent_of_their_mean_size": 35.0}, "r²SCAN-D4 against ωB97M-V": {"on_each_member's_sign": {"agree": 3, "disagree": 0}, "on_each_pair's_order": {"agree": 2, "disagree": 0, "too_close_to_tell": 1}, "mean_difference": -53.4, "mean_absolute_difference_as_percent_of_the_mean_size": 47.1, "mean_absolute_difference_in_changes_between_members_as_percent_of_their_mean_size": 48.0}, "LC-ωPBE-D3(BJ) against ωB97M-V": {"on_each_member's_sign": {"agree": 3, "disagree": 0}, "on_each_pair's_order": {"agree": 3, "disagree": 0}, "mean_difference": 15.1, "mean_absolute_difference_as_percent_of_the_mean_size": 13.3, "mean_absolute_difference_in_changes_between_members_as_percent_of_their_mean_size": 10.2}, "ωB97M-V in C-PCM against ωB97M-V": {"on_each_member's_sign": {"agree": 3, "disagree": 0}, "on_each_pair's_order": {"agree": 3, "disagree": 0}, "mean_difference": 12.8, "mean_absolute_difference_as_percent_of_the_mean_size": 11.3, "mean_absolute_difference_in_changes_between_members_as_percent_of_their_mean_size": 13.2}}}, {"quantity": "the path's highest free energy above the separate reactants at 25 °C, in kJ/mol", "methods_and_checks": ["Each cluster is a free molecule, whose name gives the bond that breaks after a dash, or as atoms 1 and 2 of its SMILES, and one step's rate isn't a film's etch rate. The functionals' values are def2-TZVPD single points by PySCF 2.15.1, in SMD water unless another continuum is named, on B3LYP-D4's structures, which a learned potential proposed, and with B3LYP-D4's vibrations. Any CCSD(T) is Psi4 1.11's DLPNO, with MP2's correction to the basis limit and ωB97M-V's solvation. The separate reactants are the cluster alone, and the etchant with its waters, each at 1 mol/L but for water, which is pure. Every method's barrier is along the path whose top is the lowest found by ωB97M-V, though it may start from a minimum beside that path, and every method's highest free energy is on that same path, which needn't be the lowest by the other methods. These calculations missed their check against measurements. ωB97M-V's barriers are 13 kJ/mol (17%) off on average for molecules in water, and order 49 of 53 clearly different pairs rightly, but its differences are about as far off as the measured ones are large. Against films' etch rates it's 27 kJ/mol (30%) off for Si, Ge and their compounds, and 44 (54%) too low for metals' oxides. It orders only 24 of 35 clear pairs of films rightly, and wrongly makes nitride faster than silica in dilute HF, and Ge slower than Si in H₂O₂.", "In our oxidations by peroxides, ωB97M-V is on average 14 kJ/mol (about 12% of the barrier) above CCSD(T) at 100 highest saddles whose O–O is over 1.7 Å, by up to 49, but on average level with it at 292 shorter ones. So a barrier with a long O–O is probably too high, and its choice between two mechanisms with unlike O–O lengths is unreliable.", "The products' complex is the lowest oxidised form that was found, which may lie further steps beyond the last saddle.", "The etchant's parts start together, and the cost of bringing them together from a dilute bath is left out."], "members": [{"member": "SiF₃–H", "ωB97M-V": 103.5, "PBE0-D3(BJ)": 83.3, "r²SCAN-D4": 50.1, "LC-ωPBE-D3(BJ)": 117.3, "ωB97M-V in C-PCM": 117.2}, {"member": "Si(SiH₃)F₂–H", "ωB97M-V": 97.1, "PBE0-D3(BJ)": 80.9, "r²SCAN-D4": 53.8, "LC-ωPBE-D3(BJ)": 110.7, "ωB97M-V in C-PCM": 112.2}, {"member": "Si(SiH₃)₃–H", "ωB97M-V": 139.4, "PBE0-D3(BJ)": 108.4, "r²SCAN-D4": 75.8, "LC-ωPBE-D3(BJ)": 157.3, "ωB97M-V in C-PCM": 148.9}], "agreement": {"margin": 4.0, "all methods": {"on_each_member's_sign": {"agree": 3, "disagree": 0}, "on_each_pair's_order": {"agree": 2, "disagree": 0, "too_close_to_tell": 1}}, "PBE0-D3(BJ) against ωB97M-V": {"on_each_member's_sign": {"agree": 3, "disagree": 0}, "on_each_pair's_order": {"agree": 2, "disagree": 0, "too_close_to_tell": 1}, "mean_difference": -22.5, "mean_absolute_difference_as_percent_of_the_mean_size": 19.8, "mean_absolute_difference_in_changes_between_members_as_percent_of_their_mean_size": 35.0}, "r²SCAN-D4 against ωB97M-V": {"on_each_member's_sign": {"agree": 3, "disagree": 0}, "on_each_pair's_order": {"agree": 2, "disagree": 0, "too_close_to_tell": 1}, "mean_difference": -53.4, "mean_absolute_difference_as_percent_of_the_mean_size": 47.1, "mean_absolute_difference_in_changes_between_members_as_percent_of_their_mean_size": 48.0}, "LC-ωPBE-D3(BJ) against ωB97M-V": {"on_each_member's_sign": {"agree": 3, "disagree": 0}, "on_each_pair's_order": {"agree": 3, "disagree": 0}, "mean_difference": 15.1, "mean_absolute_difference_as_percent_of_the_mean_size": 13.3, "mean_absolute_difference_in_changes_between_members_as_percent_of_their_mean_size": 10.2}, "ωB97M-V in C-PCM against ωB97M-V": {"on_each_member's_sign": {"agree": 3, "disagree": 0}, "on_each_pair's_order": {"agree": 3, "disagree": 0}, "mean_difference": 12.8, "mean_absolute_difference_as_percent_of_the_mean_size": 11.3, "mean_absolute_difference_in_changes_between_members_as_percent_of_their_mean_size": 13.2}}}, {"quantity": "the free energy of the whole reaction with the neutral reagent, between separate molecules with no explicit water at 25 °C, in kJ/mol", "methods_and_checks": ["Each cluster is a free molecule, whose name gives the bond that breaks after a dash, or as atoms 1 and 2 of its SMILES, and one step's rate isn't a film's etch rate. The functionals' values are def2-TZVPD single points by PySCF 2.15.1, in SMD water unless another continuum is named, on B3LYP-D4's structures, which a learned potential proposed, and with B3LYP-D4's vibrations. Any CCSD(T) is Psi4 1.11's DLPNO, with MP2's correction to the basis limit and ωB97M-V's solvation. The separate reactants are the cluster alone, and the etchant with its waters, each at 1 mol/L but for water, which is pure.", "Against eight measured equilibria, ωB97M-V's net reactions are 28 kJ/mol (109%) too favourable for the four in which HF replaces a borate's OH, and 6 (47%) off on average for the rest."], "members": [{"member": "SiF₃–H", "ωB97M-V": -464.6, "PBE0-D3(BJ)": -459.5, "r²SCAN-D4": -456.9, "LC-ωPBE-D3(BJ)": -468.6, "CCSD(T)": -475.6, "ωB97M-V in C-PCM": -461.7}, {"member": "Si(SiH₃)F₂–H", "ωB97M-V": -477.2, "PBE0-D3(BJ)": -470.0, "r²SCAN-D4": -466.7, "LC-ωPBE-D3(BJ)": -480.9, "CCSD(T)": -486.5, "ωB97M-V in C-PCM": -474.1}, {"member": "Si(SiH₃)₃–H", "ωB97M-V": -414.0, "PBE0-D3(BJ)": -407.8, "r²SCAN-D4": -402.3, "LC-ωPBE-D3(BJ)": -418.0, "CCSD(T)": -421.6, "ωB97M-V in C-PCM": -410.4}], "agreement": {"margin": 4.0, "all methods": {"on_each_member's_sign": {"agree": 3, "disagree": 0}, "on_each_pair's_order": {"agree": 3, "disagree": 0}}, "PBE0-D3(BJ) against ωB97M-V": {"on_each_member's_sign": {"agree": 3, "disagree": 0}, "on_each_pair's_order": {"agree": 3, "disagree": 0}, "mean_difference": 6.17, "mean_absolute_difference_as_percent_of_the_mean_size": 1.4, "mean_absolute_difference_in_changes_between_members_as_percent_of_their_mean_size": 3.3}, "r²SCAN-D4 against ωB97M-V": {"on_each_member's_sign": {"agree": 3, "disagree": 0}, "on_each_pair's_order": {"agree": 3, "disagree": 0}, "mean_difference": 9.97, "mean_absolute_difference_as_percent_of_the_mean_size": 2.2, "mean_absolute_difference_in_changes_between_members_as_percent_of_their_mean_size": 6.3}, "LC-ωPBE-D3(BJ) against ωB97M-V": {"on_each_member's_sign": {"agree": 3, "disagree": 0}, "on_each_pair's_order": {"agree": 3, "disagree": 0}, "mean_difference": -3.9, "mean_absolute_difference_as_percent_of_the_mean_size": 0.9, "mean_absolute_difference_in_changes_between_members_as_percent_of_their_mean_size": 0.5}, "CCSD(T) against ωB97M-V": {"on_each_member's_sign": {"agree": 3, "disagree": 0}, "on_each_pair's_order": {"agree": 3, "disagree": 0}, "mean_difference": -9.3, "mean_absolute_difference_as_percent_of_the_mean_size": 2.1, "mean_absolute_difference_in_changes_between_members_as_percent_of_their_mean_size": 5.4}, "ωB97M-V in C-PCM against ωB97M-V": {"on_each_member's_sign": {"agree": 3, "disagree": 0}, "on_each_pair's_order": {"agree": 3, "disagree": 0}, "mean_difference": 3.2, "mean_absolute_difference_as_percent_of_the_mean_size": 0.7, "mean_absolute_difference_in_changes_between_members_as_percent_of_their_mean_size": 1.1}}}]}